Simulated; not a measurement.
{"formula": "TiNiSn", "space_group": "F-43m", "property": "sound speeds, the Debye temperature, and rough estimates of the thermal conductivity", "method": {"name": "Christoffel's equation for sound, starting from the crystal as relaxed in rVV10", "program": "VASP 6.6.1", "run_in": "rVV10", "by_quantity": ["Debye temperature, longitudinal speed of sound, transverse speed of sound: rVV10, from the elastic constants"], "in_general": "The elastic constants, from strained cells in the ground state's own method, give the speeds and the Debye temperature. Cahill's model gives the conductivity of a glass, and Slack's formula a rough one for the crystal, with no scattering calculated and the anharmonicity guessed from Poisson's ratio. In our test on 51 measured crystals, with r²SCAN's elastic constants, Slack's was typically off by a factor of 2.6, either way. The ground state's own program gives the stresses. Our own scripts fit the elastic constants to them, and apply the published formulas."}, "structure": {"cell": {"a": 5.977}, "sites": [["Ti", "4a", 0, 0, 0], ["Ni", "4c", 0.25, 0.25, 0.25], ["Sn", "4b", 0.5, 0.5, 0.5]], "relaxed_in": "rVV10", "starting_structure": "a calculated one from the Materials Project"}, "values": {"longitudinal_sound_speed_of_a_polycrystal_in_km/s": 5.48, "shear_sound_speed_of_a_polycrystal_in_km/s": 3.05, "Debye_mean_of_the_sound_speeds_in_km/s": 3.4, "highest_sound_speed_in_any_direction_in_km/s": 5.52, "lowest_sound_speed_in_any_direction_in_km/s": 3.02, "acoustic_impedance_of_a_polycrystal_in_MRayl": 38.4, "Debye_temperature_from_the_elastic_constants_in_K": 388, "least_lattice_thermal_conductivity_at_300_K_by_Cahill's_model_in_W/(m_K)": 0.85, "lattice_thermal_conductivity_at_300_K_by_Slack's_formula_in_W/(m_K)": 21.8}, "notes_on_the_results": {"notes": ["Sound, from the elastic constants by VASP's rVV10: in a polycrystal 5.48 km/s lengthwise and 3.05 in shear, from a bulk modulus of 123 GPa, a shear modulus of 65.3 GPa and a density of 7.01 g/cm³. Its acoustic impedance is 38.4 MRayl.", "The three waves' speeds in km/s are 5.52, 3.02 and 3.02 along a. Over all directions they range from 3.02 to 5.52.", "Debye temperature: 388 K, from a mean speed of 3.40 km/s, which is over the single crystal's directions and weights the slowest waves most.", "Cahill's model gives 0.85 W/(m K) at 300 K for the conductivity that its lattice would have as a glass, which is roughly the least that it could have.", "Slack's formula gives 22 W/(m K) at 300 K, for 3 atoms in the primitive cell and a Grüneisen parameter of 1.63, which is only guessed from Poisson's ratio, 0.27. No scattering of phonons was calculated."]}, "run_times": {"this_calculation": ["The learned potential PET-OMat, finite-difference Hessian to precondition DFT's relaxation, 2 runs (3 atoms): 13 s each on 4 vCPUs (AMD EPYC).", "VASP, rVV10 relaxation in a fixed cell for the elastic constants, 2 runs (3 atoms, 18×18×18 k-mesh, 3 steps): 7.2 to 7.8 min each on 16 vCPUs (Intel Xeon).", "Together these used 4.0 vCPU-hours."]}}